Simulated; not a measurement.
{"formula": "AgIrF7", "space_group": "Pnma", "property": "magnetic ground state among collinear orders", "method": {"name": "r²SCAN", "program": "dft", "known_error": "On insulators without a U in our tests, it told rightly whether a magnet has a net moment or is an antiferromagnet in 124 of 135, missed measured ordered moments by 0.4 μB on average, and gave an order to 9 of 22 that really have none. Its competing phases and elements may have used one too. Put on one zero, their energies agreed within 0.13 meV per atom in nine of ten, but about one magnetic run in fifty ended in another state."}, "notes": ["The moments are spins alone, and a site's is that within a sphere whose radius is about 0.4 of its atom's shortest bond. That holds only a third to three quarters of a 4d or 5d ion's spin.", "A label such as F1 counts that element's sites, in the structure's order.", "The values with spin–orbit coupling rest on a further run, with no atom moved and the spins started along c. All the others leave it out.", "The ground state's band edges weren't searched for again with spin–orbit coupling, so its gap with that may be too wide. The ground state's two gaps alone don't show whether spin–orbit coupling has inverted the bands.", "The magnetic orders were compared without spin–orbit coupling, which is strong on Ir, and can change which is lowest."], "caution": "Some of these results are doubtful; see the notes after them.", "values": {"magnetic_order": "antiferromagnetic", "kind_of_order_is_decided_in_this_method": true, "net_moment_μB_per_formula_unit": 0.0, "site_moments_μB": {"Ag": [0.33, -0.33], "Ir": [0.92, -0.92], "F1": [0.16, -0.16], "F2": [0.21, -0.21], "F4": [0.09, -0.09], "F5": [0.1, -0.1]}, "with_spin_orbit": {"sizes_of_spin_moments_μB": {"Ag": 0.33, "Ir": 0.83, "F": {"from": 0.01, "to": 0.19}}}, "without_it_on_the_same_k_points": {"sizes_of_spin_moments_μB": {"Ag": 0.34, "Ir": 0.92, "F": {"from": 0.01, "to": 0.21}}}, "list_of_orders": [{"order": "the ground state's order (spins opposed in none of the Ag–Ir pairs at 3.48 Å, all of the Ag–Ag pairs at 3.95 Å, none of the Ag–Ir pairs at 4.05 Å, all at 4.16 Å and all of the Ir–Ir pairs at 5.60 Å)", "energy_meV_per_magnetic_atom": -43}, {"order": "spins opposed in none of the Ag–Ir pairs at 3.48 Å, all of the Ag–Ag pairs at 3.95 Å, half of the Ag–Ir pairs at 4.05 Å, all at 4.16 Å and none of the Ir–Ir pairs at 5.60 Å", "energy_meV_per_magnetic_atom": -39}, {"order": "spins opposed in none of the Ag–Ir pairs at 3.48 Å, all of the Ag–Ag pairs at 3.95 Å, half of the Ag–Ir pairs at 4.05 Å, all at 4.16 Å and all of the Ir–Ir pairs at 5.60 Å", "energy_meV_per_magnetic_atom": -39}, {"order": "spins opposed in none of the Ag–Ir pairs at 3.48 Å, all of the Ag–Ag pairs at 3.95 Å, all of the Ag–Ir pairs at 4.05 Å, all at 4.16 Å and all of the Ir–Ir pairs at 5.60 Å", "energy_meV_per_magnetic_atom": -35}, {"order": "parallel spins (no moment on Ag)", "energy_meV_per_magnetic_atom": 0}]}, "structure": {"cell": {"a": 7.891, "b": 7.078, "c": 10.386}, "sites": [["Ag", "4c", 0.1495, 0.25, 0.245], ["Ir", "4c", 0.3057, 0.25, 0.5587], ["F", "4c", 0.0208, 0.25, 0.0154], ["F", "4c", 0.0946, 0.25, 0.6318], ["F", "4c", 0.401, 0.25, 0.2039], ["F", "8d", 0.1189, 0.5657, 0.1793], ["F", "8d", 0.2352, 0.0674, 0.4365]], "relaxed_in": "r²SCAN", "starting_structure": "a measured one from the Crystallography Open Database"}, "ground_state": {"method": "r²SCAN", "program": "dft", "energy_above_hull_meV_per_atom": 7}, "notes_on_the_results": {"notes": ["By their coarse meshes of k-points, the list's energies can be several meV off.", "Spins are opposed in all of the Ir–Ir pairs at 4.84 Å and in all at 5.60 Å. The spins form alternating (011) layers, 2.2 to 3.6 Å apart. The pairs that F bridges at over 140° are Ag–F–Ag at 3.95 Å (153°), all opposed; and Ag–F–Ir at 4.05 Å (144°), all parallel.", "This is the lowest state found from 54 collinear starts. The list's distances and energies, per Ir, are from rougher runs with fewer k-points, on the structure relaxed from parallel spins. With the full k-points, and relaxed only where that promised a gain, this state lies 44 meV per Ir below parallel spins. Relaxing this order promised next to no gain, so its structure is the one to which the parallel start relaxed. The list leaves out further states, from −30 up.", "Without a U, the gap in r²SCAN of a compound with moments on an open d shell can be several times too narrow."]}}